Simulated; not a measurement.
{"formula": "La8Bi3Te4Se", "space_group": "R-3m", "property": "plasma frequency and Fermi velocity", "method": {"name": "r²SCAN+rVV10", "program": "The DFT code and BoltzTraP2 26.3.1", "known_error": "In our tests on 28 metals, its plasma frequencies missed the measured ones by 13% in the median and were mostly too high, most of all in the magnets Fe and FeSn, at 1.7 and 2.6 times the measured."}, "notes": ["BoltzTraP2 interpolated the bands from 6644 irreducible k-points. The sums over the Fermi surface are at 300 K, without spin–orbit coupling. The plasma frequency is Drude's, unscreened. All electrons are taken to have one mean free path λ, which isn't calculated. Correlations that make electrons heavier are left out."], "values": {"plasma_frequency_eV": 2.98, "rms_fermi_velocity_1e5_m_per_s": 4.8, "resistivity_times_mean_free_path_1e-16_ohm_m2": 28.3, "lowest_plasma_frequency_eV": 2.93, "highest_plasma_frequency_eV": 3.1, "resistivity_times_mean_free_path_along_best_axis_1e-16_ohm_m2": 26.4, "resistivity_times_mean_free_path_along_worst_axis_1e-16_ohm_m2": 29.3}, "structure": {"cell": {"a": 9.17, "c": 22.437}, "sites": [["La", "6c", 0, 0, 0.25], ["La", "18h", 0.1616, 0.8384, 0.5807], ["Bi", "9d", 0.5, 0, 0.5], ["Te", "3a", 0, 0, 0], ["Te", "9e", 0.5, 0, 0], ["Se", "3b", 0, 0, 0.5]], "relaxed_in": "r²SCAN+rVV10", "starting_structure": "a calculated one from the Alexandria database"}, "ground_state": {"method": "r²SCAN+rVV10", "program": "dft", "energy_above_hull_meV_per_atom": 17, "magnetic_order": "none"}, "notes_on_the_results": {"notes": ["The plasma frequency is 2.93 eV in the ab plane and 3.10 along c, with a root mean square of 2.98. On their own k-mesh, these sums have 0.50 states per eV and atom at the Fermi level.", "The resistivity times λ is 29.3 × 10⁻¹⁶ Ω m² in the ab plane and 26.4 along c, with a harmonic mean of 28.3."]}, "run_times": {"this_property": ["r²SCAN+rVV10 single point with band energies, 19 runs (16 atoms, 108 k-points): from 10 s (bands at 19 k-points) to 3.2 min (bands at 1,127 k-points) on 16 vCPUs, summing to 31 min.", "BoltzTraP2, band interpolation and Boltzmann transport, 6 runs (16 atoms): from 3 s (7 bands, 19 irreducible k-points) to 51 s (8 bands, 2,255 irreducible k-points) on 4 vCPUs (AMD EPYC), summing to 77 s.", "BoltzTraP2, band interpolation and Boltzmann transport (16 atoms, 8 bands, 6,644 irreducible k-points): 2.8 min on 32 vCPUs (Intel Xeon).", "Together these used 9.9 vCPU-hours."]}}